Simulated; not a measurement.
{"formula": "Ba2Y2CuPtO8", "space_group": "Pnma", "property": "Bader charges", "method": {"name": "r²SCAN+U (U = 3 eV on Cu), with Bader's analysis of the density", "program": "our DFT code", "known_error": "In our tests on over 100 crystals, our DFT code's and VASP's mean charges of an element differed by 0.01 e in the median, and by about 0.3 e at most, in perchlorates, where our DFT code's match a calculation with all the electrons."}, "notes": ["Sites are numbered by element in the order of the structure's list, and are given only where an element's atoms differ by 0.05 e or more.", "A Bader charge is not an oxidation state: in a salt it's usually smaller, and in an alloy it also counts how the atoms share the space.", "Our own script averages the atoms' charges, and gives any maximum of the density on a bond between two like atoms of a non-metal or metalloid to those atoms.", "The values leave out spin–orbit coupling.", "The remaining notes are on the crystal's structure and ground state.", "In our tests on ten oxides and oxychlorides of divalent Cu, the gap in r²SCAN with a U missed measured ones by 0.4 eV on average, and was from 1.0 too narrow to 0.4 too wide.", "With spin–orbit coupling a gap in r²SCAN+U is usually too narrow, so it needn't be nearer the real one than the gap without.", "r²SCAN+U can choose the wrong magnetic order, or give one to a crystal that really has none.", "Where Cu is beyond divalent, the gap and the moments can be false: r²SCAN with a U gave both to LaCuO₃, whose films are paramagnetic metals (Wang et al., arXiv:2504.07369, 2025)."], "caution": "The crystal's structure or ground state is in some doubt; see the notes after the results.", "structure": {"cell": {"a": 13.22, "b": 5.682, "c": 10.336}, "sites": [["Ba", "4c", 0.0768, 0.25, 0.0903], ["Ba", "4c", 0.2928, 0.25, 0.8125], ["Y", "4c", 0.083, 0.25, 0.4845], ["Y", "4c", 0.3578, 0.25, 0.1872], ["Cu", "4c", 0.0392, 0.25, 0.7676], ["Pt", "4c", 0.3062, 0.25, 0.4664], ["O", "4c", 0.2045, 0.25, 0.3141], ["O", "4c", 0.4109, 0.25, 0.608], ["O", "8d", 0.0077, 0.0079, 0.637], ["O", "8d", 0.1136, 0.5069, 0.8623], ["O", "8d", 0.2179, 0.0101, 0.5558]], "relaxed_in": "r²SCAN+U (U = 3 eV on Cu)", "starting_structure": "a measured one from the Crystallography Open Database"}, "values": {"mean_charges_e": {"Ba": 1.58, "Y": 2.19, "Cu": 1.17, "Pt": 1.49, "O": -1.28}, "charges_of_unlike_sites_e": {"O1": -1.27, "O2": -1.22, "O3": -1.37, "O4": -1.23, "O5": -1.25}, "mean_basin_volumes_Å3": {"Ba": 22.6, "Y": 12.0, "Cu": 9.6, "Pt": 12.1, "O": 12.9}}, "ground_state": {"method": "r²SCAN+U", "program": "our DFT code", "energy_above_hull_meV_per_atom": 0, "magnetic_order": "antiferromagnetic", "kind_of_order_is_decided_in_this_method": false}, "notes_on_the_results": {"notes": ["The remaining notes are on the crystal's structure and ground state.", "The magnetic order is undecided, since the lowest states are too close to rank with confidence.", "The gap depends on the order: in r²SCAN+U and on the same k-points, another state, with a net moment of 0.5 μB per formula unit, has a gap that is 0.07 eV narrower.", "The ground state's band edges weren't searched for again with spin–orbit coupling, so its gap with that may be too wide."]}, "run_times": {"this_property": ["Our DFT code, r²SCAN+U single point with Bader charges (56 atoms, 60 k-points, spin-polarised): 4.1 min on 16 vCPUs (AMD EPYC)."]}}